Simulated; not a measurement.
{"formula": "CsTl5O8", "space_group": "C2/m", "property": "band gap", "method": {"name": "HSE06, without phonons or spin–orbit coupling, but for the values that name the coupling", "program": "dft", "known_error": "In our tests on 150 semiconductors to which it gave 1 to 4 eV, HSE06 missed the measured gap by 0.3 eV on average, and was up to about 1 eV too narrow in ionic ones."}, "notes": ["The change that spin–orbit coupling makes to the gap is from HSE06 made self-consistent with it.", "Coordinates of k are in the reciprocal axes of the conventional cell."], "values": {"band_gap_eV": 1.24, "gap_type": "indirect", "valence_top_at": "zone-boundary point k = (0.5, 0.5, 0)", "conduction_bottom_at": "Γ", "least_direct_gap_eV": 1.31, "least_direct_gap_at": "Γ", "band_gap_with_spin_orbit_eV": 1.24, "least_direct_gap_with_spin_orbit_eV": 1.31}, "structure": {"cell": {"a": 16.819, "b": 3.497, "c": 8.157, "beta": 104.67}, "sites": [["Cs", "2a", 0, 0, 0], ["Tl", "2d", 0, 0.5, 0.5], ["Tl", "4i", 0.1559, 0, 0.4182], ["Tl", "4i", 0.2004, 0, 0.8329], ["O", "4i", 0.0844, 0, 0.6195], ["O", "4i", 0.2704, 0, 0.3549], ["O", "4i", 0.3263, 0, 0.0174], ["O", "4i", 0.4229, 0, 0.6875]], "relaxed_in": "r²SCAN", "starting_structure": "a calculated one, made by putting other elements into a structure from the Materials Project or the Crystallography Open Database and relaxing it with the learned potential PET-OMat"}, "ground_state": {"method": "r²SCAN", "program": "dft", "energy_above_hull_meV_per_atom": 35, "band_gap_eV": 0.58, "band_gap_with_spin_orbit_eV": 0.58, "magnetic_order": "none"}, "run_times": {"this_property": ["HSE06 single point with band energies, 2 runs (14 atoms): 12 s (25 k-points, bands at 1 k-point) and 22 s (80 k-points, bands at 5 k-points) on 16 vCPUs (AMD EPYC).", "HSE06+SOC single point with band energies (14 atoms, 25 k-points, bands at 1 k-point): 57 s on 16 vCPUs (Intel Xeon).", "Together these used 24 vCPU-minutes."]}}